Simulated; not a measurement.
{"material": "amorphous SiO₂/largely crystalline HfO₂ with an oxide layer of 50% Ce and 50% Ti", "family": "dipole layers between amorphous silica and largely crystalline hafnia", "design": {"dopant": "Ti", "codopant": "Ce", "share": 50}, "added_cations_1e14_per_cm2": {"Ce": 3.63, "Ti": 3.63}, "method": "Learned potentials made this structure. NEP89 quenched the two films, and PET-MAD relaxed them, and then, with every mass set to 25 u, melted the middle of the stack at 5000 K, held it at 3200 K for 4.5 ps, cooled it to 1400 K in 9 ps and then to 100 K, and relaxed it. r²SCAN at 500 eV (PAW, Γ point, dipole correction) then relaxed it for up to 12 steps, towards 0.12 eV/Å. Atoms tagged 0 stayed where the potentials put them, and those tagged 2 moved as one body. The undoped stacks' and crystalline oxides' values were calculated beforehand in the DFT code, with the same PAW files. A threshold shift is the vacuum step of a blank, which is the same stack with a layer of HfO₂, less this stack's.", "check_against_measurements": "This method missed its check: for six elements, differences between mean shifts were 0.32 V off, where 0.25 was allowed and predicting no change gives 0.44. That supports a large change's direction, and not its size. The other quantities are unchecked. No measured shift was compared for Ce. Measured with Ti alone, in other stacks: about +0.25 V for 1 nm of its oxide (Maeng et al., Applied Physics Letters 96, 082905, 2010).", "limits": "There is no silicon channel, gate metal or fixed charge, and the layer was put at the interface by hand. The potentials have no explicit long-range electrostatics. PET-MAD's energies favour large dipoles more than r²SCAN's do, so it probably exaggerates differences between layers. The slab's free faces can set its gap. The melt's height is fixed by an assumed volume for each oxide, which the added thickness mostly repeats.", "note": "This is one small glass. Its step scatters from glass to glass by 0.6 to 1.2 V, depending on the layer, so only the mean of many is a prediction. A state's shares are as the DFT code divides it among the atoms, and another division would give other shares.", "zero_of_the_shifts": "The blank only adds HfO₂ to HfO₂, which should shift nothing, yet its vacuum step lies 0.26 ± 0.05 V from that of the stack with no layer, for an unknown cause. So the zero of these shifts is unsure by about that much, and those from the blank were mostly more negative than the measured ones.", "threshold_shift_of_all_cells_V": {"mean": -0.348, "standard_error": 0.055, "cells": 124, "mean_from_the_stack_with_no_layer": -0.085}, "r2SCAN": {"vacuum_step_hafnia_less_silica_eV": -1.57, "slab_gap_eV": 1.646, "highest_filled_state_shares": {"O": 0.94, "Si": 0.0, "Hf": 0.04, "Ti": 0.01, "Ce": 0.02}, "lowest_empty_state_shares": {"O": 0.04, "Si": 0.0, "Hf": 0.0, "Ti": 0.0, "Ce": 0.96}, "threshold_shift_V": 0.026, "largest_force_left_eV_per_angstrom": 0.101, "dopants": {"Ce": {"effective_coordination_number": 4.67, "oxygen_bond_angstrom": 2.211, "share_of_its_oxygens_on_Si": 0.28, "share_of_its_oxygens_on_Hf": 0.72}, "Ti": {"effective_coordination_number": 4.73, "oxygen_bond_angstrom": 1.912, "share_of_its_oxygens_on_Si": 0.14, "share_of_its_oxygens_on_Hf": 0.82}}, "Si_O_Si_bridges": 41, "oxygens_on_one_Si": 14, "O_O_bonds": 0}, "structure_from_the_learned_potentials": {"cell_angstrom": [10.5, 10.5, 29.0], "elements": "O Si Si Si O O O Si O O O O O O O Si O O Si Si O O Si O O Si O O Si O Si O Si O Si O O O Si O O O O O Si Si O O O Si O O O O Si O O Si O O O O O Si O Si O Si Si Si O O O O O Hf O Hf O O Hf Hf Hf Hf Hf O O O Hf O O O O Hf O Hf O O O O O O O O O O O O O Hf O Hf Hf O Hf Hf O O O O Hf Hf O O O Hf O O Hf O Hf Hf Hf O O O Hf O O O O Hf O O Ti O Ce O Ce Ti O O O O O O Ce O Ti O O Ce O O O O Ti O", "tags": "111010100110101011000100100011101000011111101111011010101000010100111010111121111111212121222221221212221222122122211111211122211122221122122121111111111111111111111111", "positions_angstrom": [[1.453, 6.837, 13.706], [6.048, 9.67, 10.203], [2.746, 5.931, 13.281], [6.634, 8.382, 7.385], [2.461, 9.555, 15.667], [3.826, 2.789, 8.7], [10.089, 0.631, 11.553], [9.465, 2.589, 8.152], [0.504, 2.255, 7.689], [7.076, 10.191, 11.354], [0.253, 6.003, 10.59], [0.215, 10.23, 7.646], [4.443, 9.189, 13.341], [9.564, 5.928, 5.965], [5.116, 0.503, 9.911], [0.152, 10.073, 6.011], [0.023, 3.452, 11.694], [6.039, 2.88, 10.628], [8.408, 1.641, 5.716], [4.251, 2.934, 7.16], [5.741, 6.997, 7.387], [6.765, 2.716, 18.217], [5.97, 5.375, 7.307], [7.142, 5.053, 6.244], [6.827, 5.31, 11.255], [5.689, 0.572, 5.978], [8.088, 7.968, 6.841], [10.138, 7.206, 8.276], [9.568, 2.151, 11.321], [2.134, 4.896, 12.173], [5.933, 4.463, 10.244], [8.391, 1.663, 7.35], [3.28, 3.595, 9.982], [6.766, 9.087, 8.827], [2.854, 0.858, 6.023], [1.548, 0.157, 5.351], [4.211, 0.313, 5.308], [1.36, 0.624, 9.826], [10.021, 7.32, 9.953], [6.483, 7.572, 12.525], [4.33, 4.802, 10.289], [1.44, 7.045, 16.516], [1.758, 4.059, 9.793], [4.683, 4.481, 6.861], [0.772, 10.158, 11.009], [3.633, 8.973, 16.617], [3.964, 6.73, 12.588], [9.222, 2.353, 9.741], [3.076, 2.492, 6.098], [7.596, 6.589, 11.892], [8.541, 7.236, 10.697], [6.43, 4.784, 8.743], [0.232, 8.717, 10.436], [9.149, 4.119, 7.756], [4.927, 8.024, 12.334], [2.651, 0.53, 7.634], [4.985, 8.549, 10.774], [9.586, 7.378, 6.742], [9.504, 0.503, 5.317], [8.792, 3.213, 5.317], [6.974, 1.133, 5.127], [3.449, 2.407, 11.084], [6.045, 9.573, 6.472], [4.927, 1.718, 10.962], [5.433, 1.809, 7.014], [8.686, 4.574, 6.262], [7.094, 7.17, 15.444], [8.186, 6.147, 14.848], [0.966, 4.654, 11.093], [1.196, 0.878, 8.267], [2.714, 3.008, 17.912], [10.424, 8.464, 5.845], [8.476, 2.671, 20.152], [6.916, 10.09, 14.523], [1.55, 2.648, 20.23], [6.978, 0.829, 13.058], [10.222, 1.28, 22.058], [3.244, 4.078, 19.627], [4.962, 8.004, 20.151], [8.515, 5.243, 20.17], [6.668, 9.042, 16.164], [10.26, 4.088, 19.772], [1.435, 6.71, 18.538], [6.732, 9.232, 19.699], [6.722, 5.059, 23.446], [5.252, 4.62, 16.302], [4.973, 9.011, 23.811], [8.4, 2.164, 16.47], [4.973, 7.643, 22.34], [5.036, 5.137, 19.68], [3.217, 3.808, 21.86], [6.721, 6.526, 22.052], [10.225, 3.808, 21.863], [10.221, 5.057, 23.449], [3.219, 1.279, 22.055], [8.574, 1.468, 18.426], [4.969, 3.761, 23.811], [1.474, 9.007, 23.812], [9.651, 6.724, 15.335], [10.22, 6.527, 22.056], [5.096, 10.465, 19.876], [1.474, 3.76, 23.823], [1.471, 0.95, 23.873], [8.471, 0.954, 23.872], [4.833, 10.063, 16.847], [8.468, 6.205, 23.87], [6.728, 3.806, 21.863], [4.972, 0.952, 23.865], [4.868, 2.64, 20.026], [4.972, 2.393, 22.339], [6.729, 9.056, 21.857], [10.258, 9.375, 19.77], [1.471, 7.642, 22.338], [1.47, 6.204, 23.87], [8.472, 7.644, 22.338], [3.443, 3.56, 16.034], [0.044, 0.791, 14.996], [1.528, 7.954, 20.178], [8.67, 9.393, 16.356], [4.646, 7.797, 16.109], [10.222, 10.304, 23.443], [3.308, 9.46, 19.819], [3.027, 8.401, 18.065], [2.896, 2.145, 14.708], [3.223, 6.528, 22.056], [6.724, 10.307, 23.442], [10.224, 9.056, 21.856], [6.95, 7.954, 18.109], [6.758, 4.059, 19.746], [8.469, 7.868, 20.209], [1.471, 2.395, 22.347], [8.474, 2.397, 22.345], [3.221, 10.304, 23.442], [8.477, 3.762, 23.822], [1.514, 5.178, 19.967], [4.97, 2.234, 16.431], [3.22, 5.056, 23.447], [6.725, 1.278, 22.053], [7.199, 5.414, 18.172], [4.973, 6.204, 23.873], [8.475, 9.01, 23.813], [5.125, 1.272, 18.237], [3.221, 9.056, 21.855], [10.498, 0.231, 18.093], [8.561, 6.562, 18.796], [3.012, 5.126, 14.682], [3.097, 0.333, 13.752], [3.1, 0.602, 18.439], [9.673, 2.631, 14.829], [0.843, 5.976, 15.223], [10.193, 8.042, 18.263], [3.12, 5.54, 18.022], [7.98, 4.605, 15.365], [5.099, 1.24, 12.512], [10.138, 5.591, 18.327], [8.403, 6.088, 13.204], [5.183, 6.331, 17.721], [10.358, 2.657, 18.363], [1.454, 1.445, 18.781], [1.441, 0.03, 20.119], [6.768, 2.408, 14.479], [0.08, 9.254, 16.156], [8.534, 10.432, 19.876], [1.86, 10.042, 12.183], [0.588, 4.152, 15.425], [8.477, 2.184, 12.524], [6.698, 3.21, 16.026], [6.893, 0.149, 18.01]]}, "structure_after_r2SCAN": {"cell_angstrom": [10.5, 10.5, 29.0], "elements": "O Si Si Si O O O Si O O O O O O O Si O O Si Si O O Si O O Si O O Si O Si O Si O Si O O O Si O O O O O Si Si O O O Si O O O O Si O O Si O O O O O Si O Si O Si Si Si O O O O O Hf O Hf O O Hf Hf Hf Hf Hf O O O Hf O O O O Hf O Hf O O O O O O O O O O O O O Hf O Hf Hf O Hf Hf O O O O Hf Hf O O O Hf O O Hf O Hf Hf Hf O O O Hf O O O O Hf O O Ti O Ce O Ce Ti O O O O O O Ce O Ti O O Ce O O O O Ti O", "tags": "111010100110101011000100100011101000011111101111011010101000010100111010111121111111212121222221221212221222122122211111211122211122221122122121111111111111111111111111", "positions_angstrom": [[1.684, 6.878, 13.558], [6.085, 9.746, 10.153], [2.954, 5.958, 13.099], [6.634, 8.382, 7.385], [2.864, 9.493, 15.537], [3.826, 2.789, 8.7], [10.222, 0.666, 11.623], [9.465, 2.589, 8.152], [0.504, 2.255, 7.689], [7.17, 10.312, 11.216], [0.291, 6.038, 10.583], [0.215, 10.23, 7.646], [4.618, 9.201, 13.362], [9.564, 5.928, 5.965], [5.108, 0.537, 9.843], [0.152, 10.073, 6.011], [0.148, 3.457, 11.675], [6.057, 2.893, 10.633], [8.408, 1.641, 5.716], [4.251, 2.934, 7.16], [5.741, 6.997, 7.387], [7.314, 2.627, 17.872], [5.97, 5.375, 7.307], [7.142, 5.053, 6.244], [6.843, 5.324, 11.258], [5.689, 0.572, 5.978], [8.088, 7.968, 6.841], [10.138, 7.206, 8.276], [9.671, 2.168, 11.302], [2.25, 4.923, 12.053], [5.946, 4.478, 10.247], [8.391, 1.663, 7.35], [3.291, 3.613, 9.967], [6.766, 9.087, 8.827], [2.854, 0.858, 6.023], [1.548, 0.157, 5.351], [4.211, 0.313, 5.308], [1.375, 0.644, 9.822], [10.048, 7.339, 9.922], [6.65, 7.619, 12.498], [4.346, 4.811, 10.276], [1.88, 6.98, 16.268], [1.779, 4.084, 9.718], [4.683, 4.481, 6.861], [0.837, 10.146, 10.995], [4.105, 8.887, 16.361], [4.172, 6.745, 12.444], [9.266, 2.345, 9.747], [3.076, 2.492, 6.098], [7.687, 6.593, 11.812], [8.548, 7.236, 10.575], [6.43, 4.784, 8.743], [0.232, 8.742, 10.418], [9.149, 4.119, 7.756], [5.096, 8.078, 12.315], [2.651, 0.53, 7.634], [5.075, 8.624, 10.782], [9.586, 7.378, 6.742], [9.504, 0.503, 5.317], [8.792, 3.213, 5.317], [6.974, 1.133, 5.127], [3.458, 2.425, 11.076], [6.045, 9.573, 6.472], [4.933, 1.73, 10.919], [5.433, 1.809, 7.014], [8.686, 4.574, 6.262], [7.483, 7.06, 15.28], [8.553, 6.045, 14.652], [1.028, 4.69, 11.028], [1.196, 0.878, 8.267], [3.019, 2.912, 17.673], [10.424, 8.464, 5.845], [8.98, 2.552, 19.824], [7.291, 10.086, 14.296], [2.012, 2.528, 19.929], [7.087, 0.901, 12.932], [10.743, 1.154, 21.739], [3.723, 3.946, 19.335], [5.48, 7.861, 19.819], [9.032, 5.123, 19.864], [7.118, 8.978, 15.899], [10.765, 3.946, 19.452], [1.941, 6.586, 18.268], [7.24, 9.129, 19.406], [7.243, 4.933, 23.127], [5.678, 4.633, 15.976], [5.494, 8.885, 23.492], [8.858, 1.933, 16.056], [5.494, 7.517, 22.021], [5.52, 5.003, 19.341], [3.738, 3.682, 21.541], [7.242, 6.4, 21.733], [10.746, 3.682, 21.544], [10.742, 4.931, 23.13], [3.74, 1.153, 21.736], [9.073, 1.336, 18.089], [5.49, 3.636, 23.492], [1.995, 8.881, 23.493], [10.016, 6.597, 15.162], [10.742, 6.401, 21.737], [5.604, 10.341, 19.618], [1.995, 3.635, 23.504], [1.992, 0.824, 23.554], [8.992, 0.828, 23.553], [5.296, 9.984, 16.584], [8.989, 6.079, 23.551], [7.25, 3.68, 21.544], [5.494, 0.826, 23.546], [5.395, 2.524, 19.71], [5.493, 2.267, 22.02], [7.25, 8.93, 21.538], [10.765, 9.259, 19.459], [1.992, 7.516, 22.018], [1.991, 6.078, 23.551], [8.993, 7.518, 22.019], [3.806, 3.607, 15.882], [0.751, 0.584, 14.679], [2.033, 7.842, 19.874], [9.121, 9.317, 16.047], [5.089, 7.714, 15.819], [10.743, 10.178, 23.124], [3.805, 9.368, 19.53], [3.55, 8.267, 17.806], [3.168, 2.22, 14.605], [3.744, 6.402, 21.737], [7.245, 10.182, 23.123], [10.745, 8.931, 21.537], [7.422, 7.875, 17.823], [7.273, 3.953, 19.426], [8.982, 7.751, 19.893], [1.992, 2.269, 22.028], [8.995, 2.271, 22.026], [3.742, 10.178, 23.123], [8.998, 3.636, 23.502], [2.025, 5.065, 19.683], [5.269, 2.281, 16.378], [3.742, 4.93, 23.128], [7.246, 1.152, 21.733], [7.694, 5.321, 17.872], [5.494, 6.078, 23.554], [8.996, 8.885, 23.494], [5.635, 1.165, 17.986], [3.742, 8.93, 21.536], [11.006, 0.097, 17.757], [9.077, 6.438, 18.494], [3.234, 5.139, 14.485], [3.176, 0.355, 13.647], [3.617, 0.519, 18.19], [10.244, 2.452, 14.642], [1.22, 5.876, 15.053], [10.684, 7.915, 17.967], [3.585, 5.365, 17.658], [8.386, 4.483, 15.109], [5.141, 1.193, 12.438], [10.657, 5.46, 18.026], [8.649, 6.092, 13.012], [5.672, 6.304, 17.475], [10.815, 2.533, 18.015], [1.942, 1.327, 18.461], [1.932, -0.084, 19.812], [6.746, 2.442, 14.3], [0.54, 9.097, 15.856], [9.05, 10.326, 19.546], [1.984, 9.95, 12.092], [0.949, 4.05, 15.29], [8.6, 2.235, 12.506], [7.031, 3.237, 15.789], [7.38, 0.04, 17.714]]}, "run_times": ["melt and quench of 2 cells with the learned potential PET-MAD, 64 runs (168 atoms): 2,435 to 5,540 s each on 4 vCPUs (AMD EPYC, Intel Xeon).", "r²SCAN relaxation, 128 runs (168 atoms): 388 to 6,854 s each on 16 vCPUs (AMD EPYC, Intel Xeon).", "HSE06 single point, 3 runs (168 atoms): 588 to 840 s each on 16 vCPUs (AMD EPYC)."]}